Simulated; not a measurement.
{"formula": "NaIO3", "space_group": "Pnma", "property": "lattice thermal conductivity", "of": {"temperature_K": 600}, "method": {"name": "the phonons' Boltzmann equation with three-phonon, four-phonon and isotope scattering, and wave-like tunnelling between branches, on forces from r²SCAN", "program": "The DFT code, phono3py 4.13 and FourPhonon 1.3, with our own scripts for the force constants", "known_error": "In our tests near 300 K, some in PBEsol, crystals that were too anharmonic for this method or had imaginary modes came out at 0.3 to 4 times the measured value."}, "notes": ["An element's sites are numbered in the order in which the structure lists them.", "Wavevectors q are in the reciprocal axes of the conventional cell.", "The values leave out spin–orbit coupling.", "The remaining notes are on the crystal's structure and ground state.", "The gap in r²SCAN is typically 20 to 30% too narrow, by our tests."], "caution": "Some of these results are doubtful; see the notes after them.", "values": {"conductivity_W_per_m_K": null}, "structure": {"cell": {"a": 6.4, "b": 8.066, "c": 5.726}, "sites": [["Na", "4a", 0, 0, 0], ["I", "4c", 0.0108, 0.25, 0.4887], ["O", "4c", 0.0938, 0.25, 0.7904], ["O", "8d", 0.1654, 0.0823, 0.3643]], "relaxed_in": "r²SCAN", "starting_structure": "a measured one from the Crystallography Open Database"}, "ground_state": {"method": "r²SCAN", "program": "dft", "energy_above_hull_meV_per_atom": 0, "magnetic_order": "none"}, "notes_on_the_results": {"notes": ["The conductivity isn't settled, since at 600 K the calculated widths of its phonons are on average 9.4% of their frequencies, and we trust this perturbation theory only up to 8%. Without four-phonon scattering, whose calculated rates are unsure once they are so high, the mean width would be 5.6%. The fitted force constants give no imaginary phonon.", "The solution itself came to 0.98 W/(m K), as a mean over directions. That and the figures below may be far off, and count as no values. In our tests, crystals that were too anharmonic mostly came out at 0.4 to 0.9 times their measured conductivities, but CuI at 4 times. The force constants were fitted to the forces in 70 randomly displaced supercells, with Born charges found by perturbation theory with r²SCAN.", "By direction, the solution came to 0.88 W/(m K) along a, 1.13 along b and 0.93 along c.", "The heat capacity is 2.61 MJ/(m³ K). In displacements as large as classical thermal motion's, the cubic forces are 25% of the harmonic ones. The strongest bonds set that figure, which says little of a loosely held atom. Over all the modes, most of which carry little heat, the phonons' widths are on average 9.4% of their frequencies, and would be 5.6% without four-phonon scattering. Four-phonon collisions make 23% of the scattering of those that carry the heat.", "Half of the heat is carried by phonons below 50 cm⁻¹, and nine tenths below 184, in a spectrum that reaches 829 and whose widest gap runs from 422 to 736. Half is carried by free paths of over 3.3 nm, in modes that hold 1.5% of the heat capacity. Half is carried by phonons that are faster than 2.0 km/s, and half by those that live longer than 1.9 ps. These medians follow whichever modes still carry the heat, so more scattering can raise them.", "By frequency, in steps of 50 cm⁻¹ from zero, the shares of the heat are 50, 25, 9, 7, 2, 0 and 1%, with 5% above 350. By branch, counted from the lowest at each wavevector, the first 6 carry 20, 19, 21, 4, 3 and 2%, and the other 54 together 31%.", "These are the 8 modes with the largest shares of the heat on this mesh of 315 wavevectors, each with its number of equivalent wavevectors, its frequency, speed and lifetime, and their joint share: branch 3 at q = (1/7, 0, 0), ×2, 29 cm⁻¹, 3.8 km/s, 7.3 ps, 3.0%; branch 3 at q = (0, 0, 1/9), ×2, 26 cm⁻¹, 4.0 km/s, 6.7 ps, 2.4%; branch 3 at q = (1/7, 0, 1/9), ×4, 36 cm⁻¹, 3.5 km/s, 4.3 ps, 2.4%; branch 1 at q = (0, 1/5, 0), ×2, 17 cm⁻¹, 2.1 km/s, 15 ps, 2.0%; branch 2 at q = (1/7, 1/5, 1/9), ×8, 32 cm⁻¹, 2.5 km/s, 3.6 ps, 1.9%; branch 2 at q = (1/7, 0, 1/9), ×4, 25 cm⁻¹, 2.5 km/s, 6.4 ps, 1.9%; branch 3 at q = (1/7, 1/5, 0), ×4, 36 cm⁻¹, 3.0 km/s, 3.8 ps, 1.7%; branch 2 at q = (1/7, 0, 0), ×2, 16 cm⁻¹, 2.1 km/s, 12 ps, 1.6%. The modes nearest Γ also stand for the longer waves that the mesh misses, so their shares, and those of the lowest frequencies, depend on the mesh. The four-phonon rates are sampled at random, so the lifetime and share of a mode that is scattered mostly that way can be far off.", "It would be 27% higher without four-phonon scattering, the same with one isotope of each element, and the same by relaxation times, which treat every collision as resisting the flow. Tunnelling between modes gives 41% of it, or 0.40 W/(m K), which is left out of the shares of the heat above. Our own correction for the longest sound waves, which phono3py's mesh samples poorly, gives 7% of the conductivity. In grains of 100 nm, whose walls scatter every phonon, it is 0.94 W/(m K), or 96% as much. That includes 0.40 W/(m K) of tunnelling, which was calculated again with the walls' scattering added to the modes' widths. Of the heat in those grains, tunnelling aside, half is carried below 54 cm⁻¹ and nine tenths below 190, and the lowest three branches carry 57%. With tunnelling, the conductivity within such a grain is 0.83 W/(m K) along a, 1.10 along b and 0.88 along c. Tunnelling isn't calculated again for the mean values without four-phonon scattering and with one isotope of each element, but is held at 0.40 W/(m K).", "By the fitted force constants, the lowest optical mode at Γ is 65 cm⁻¹, with 72% of its kinetic energy on O (70% on O2) and 19% on Na; and the lowest mode of the waves that double the cell, at q = (0, 1/2, 0), is 40 cm⁻¹, with 70% of its kinetic energy on I and 21% on O (15% on O2). A mode can be low because its atoms are heavy, so these shares needn't show which atom is held most loosely.", "At 600 K its phonons are strongly damped. Heat then also shifts their frequencies, which is left out, and can change the value by a third or more.", "A separate calculation of its harmonic spectrum, by frozen waves, found no imaginary mode at its own wavevectors."]}, "run_times": {"this_property": ["Drawing of randomly displaced supercells: 3 s on 4 vCPUs (Intel Xeon).", "r²SCAN single point, 62 runs: from 8 s (80 atoms, 4 k-points) to 24 s (100 atoms, 2×2×2 k-mesh) on 16 vCPUs (AMD EPYC), summing to 13 min.", "r²SCAN single point, 12 runs: from 17 s to 23 s (both of those: 60 atoms, 4 k-points) on 4 vCPUs (AMD EPYC), summing to 4.2 min.", "r²SCAN DFPT permittivity and Born charges with their ground state (20 atoms, 36 k-points, further k-points of its own for the field's response): 12 s on 16 vCPUs (AMD EPYC).", "phono3py and FourPhonon, phonon Boltzmann transport with three-phonon scattering and randomly sampled four-phonon processes, after a fit of force constants to given forces (20 atoms, 315 three-phonon q-points): 5.9 min on 16 vCPUs (AMD EPYC).", "Together these used 5.5 vCPU-hours."]}}